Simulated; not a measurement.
{"formula": "Ag4TeO5", "space_group": "I4/m", "property": "Seebeck coefficient against doping and temperature", "of": {"carriers": "electrons"}, "method": {"name": "Boltzmann equation at a constant relaxation time, on HSE06's bands with spin–orbit coupling, as our own script fitted them to its levels and r²SCAN's", "program": "The DFT code and BoltzTraP2 26.3.1", "known_error": "In our tests on five undoped semimetals at 300 K, it had the wrong sign in two, and missed the measured coefficients by 8 to 79 μV/K, while it gave another, Fe₂VAl, a false gap of about 1 eV. In later tests with the DFT code on ScAs and WSi₂, whose bands overlap by over 1 eV, it had the right signs, and missed their small coefficients by up to 7 μV/K. In our tests on 16 doped crystals with gaps under 1 eV in r²SCAN, it missed 66 measured coefficients by 20 μV/K in the median, and nine in ten by under 70."}, "notes": ["BoltzTraP2 interpolated the bands from 179 k-points that symmetry leaves distinct, and misses further points near the edges by about 2 meV.", "Each mass is that of one parabolic band with as many electrons and the same conductivity or Seebeck coefficient. Those are of the electrons alone, and count the undoped crystal's own among them.", "The values without an axis are for grains of all orientations side by side.", "While one sign of carrier conducts, the coefficient depends on how the relaxation time changes with energy, and not on its length. The second set of values has scattering in proportion to the density of states, which in doped crystals missed measurements by more, nearly always falling short, and sometimes had the wrong sign.", "The highest power factor is sought among the dopings of 10¹⁷ to 10²¹ per cm³ that give the coefficient the carriers' own sign, and leave the Fermi level within 0.5 eV of the gap.", "Doping only moves the Fermi level in the static crystal's bands, which is crude at 10²¹ per cm³. Phonon drag and polarons are left out, and whether the crystal can be so doped or so heated isn't calculated.", "The remaining notes are on the crystal's structure and ground state.", "r²SCAN puts Cu's and Ag's filled d levels too high, so such a compound's gap is typically 0.8 to 1.5 eV too narrow, and can close."], "caution": "Some of these results are doubtful; see the notes after them.", "values": {"net_doping_per_cm3": [1e+18, 1e+19, 1e+20, 1e+21], "seebeck_coefficient_microvolt_per_K": {"300 K": [-395, -208, -69, null], "600 K": [-491, -296, -124, null], "900 K": [-428, -346, -167, null]}, "seebeck_coefficient_with_scattering_by_density_of_states_microvolt_per_K": {"300 K": [-337, -157, -43, null], "600 K": [-436, -243, -85, null], "900 K": [-431, -294, -120, null]}, "seebeck_coefficient_by_axis_microvolt_per_K": {"a": {"300 K": [-400, -212, -71, null], "600 K": [-495, -301, -128, null], "900 K": [-421, -350, -171, null]}, "c": {"300 K": [-389, -202, -65, null], "600 K": [-484, -290, -119, null], "900 K": [-440, -340, -161, null]}}, "conductivity_over_relaxation_time_1e18_per_ohm_m_s": {"300 K": [0.058, 0.57, 5.3, null], "600 K": [0.054, 0.54, 5.1, null], "900 K": [0.11, 0.53, 5.0, null]}, "conductivity_over_relaxation_time_by_axis_1e18_per_ohm_m_s": {"a": {"300 K": [0.05, 0.5, 4.8, null], "600 K": [0.049, 0.49, 4.8, null], "900 K": [0.1, 0.49, 4.7, null]}, "c": {"300 K": [0.073, 0.7, 6.1, null], "600 K": [0.065, 0.64, 5.8, null], "900 K": [0.12, 0.61, 5.5, null]}}, "undoped_seebeck_coefficient_microvolt_per_K": {"600 K": -579, "900 K": -403}, "undoped_seebeck_coefficient_with_scattering_by_density_of_states_microvolt_per_K": {"600 K": -700, "900 K": -459}, "undoped_seebeck_coefficient_by_axis_microvolt_per_K": {"a": {"600 K": -548, "900 K": -387}, "c": {"600 K": -628, "900 K": -431}}, "undoped_conductivity_over_relaxation_time_1e18_per_ohm_m_s": {"600 K": 0.0026, "900 K": 0.08}, "undoped_conductivity_over_relaxation_time_by_axis_1e18_per_ohm_m_s": {"a": {"600 K": 0.0024, "900 K": 0.075}, "c": {"600 K": 0.0031, "900 K": 0.09}}, "undoped_carriers_of_each_sign_per_cm3": {"600 K": 4.4e+16, "900 K": 1.4e+18}, "fermi_level_above_the_conduction_band_bottom_eV": {"300 K": [-0.05, 0.02, 0.15, null], "600 K": [-0.16, -0.04, 0.14, null], "900 K": [-0.24, -0.11, 0.11, null]}, "conductivity_mass_in_electron_masses": {"300 K": [0.49, 0.5, 0.54, null], "600 K": [0.52, 0.52, 0.55, null], "900 K": [0.54, 0.55, 0.57, null]}, "seebeck_mass_in_electron_masses": {"300 K": [0.47, 0.48, 0.51, null], "600 K": [0.49, 0.49, 0.51, null], "900 K": [0.5, 0.51, 0.52, null]}, "highest_power_factor_over_relaxation_time_1e10_W_per_m_K2_s": {"300 K": 2.9, "600 K": 8.0, "900 K": 14}, "doping_at_that_power_factor_per_cm3": {"300 K": 3e+19, "600 K": 9e+19, "900 K": 2e+20}, "seebeck_coefficient_at_that_power_factor_microvolt_per_K": {"300 K": -126, "600 K": -134, "900 K": -136}, "gap_of_these_bands_eV": 0.86}, "structure": {"cell": {"a": 8.395, "c": 3.901}, "sites": [["Ag", "8h", 0.142, 0.3822, 0], ["Te", "2a", 0, 0, 0], ["O", "2b", 0, 0, 0.5], ["O", "8h", 0.0848, 0.7866, 0]], "relaxed_in": "r²SCAN", "starting_structure": "a calculated one from the Alexandria database"}, "ground_state": {"method": "r²SCAN", "program": "dft", "energy_above_hull_meV_per_atom": 18, "magnetic_order": "none"}, "notes_on_the_results": {"notes": ["The bands are r²SCAN's, corrected by a fit to HSE06's own levels at 40 k-points. Near the edges the fit misses a point that is left out of it by about 7 meV, on average.", "The bands have a gap of 0.86 eV, against a gap of 0.11 eV in r²SCAN with spin–orbit coupling. HSE06 was made self-consistent on a thin k-mesh, which can widen a narrow gap by about 0.05 eV.", "Within 0.3 eV of their bottom, the conduction bands have minima at Γ (one valley). Near the valence band's top the fit misses one of HSE06's own levels by 29 meV.", "The undoped crystal's own electrons and holes change the coefficient by 10 μV/K or more up to 10¹⁸ per cm³ at 900 K, and the second set's often at heavier doping and lower temperature too. Those values hang on the gap, and on giving electrons and holes the same relaxation time.", "The undoped values hang on the gap, and the coefficient above all on the assumption that electrons and holes have the same relaxation time. At 600 K they hold only for a perfect crystal, since a real one's defects can outnumber so few carriers. At 300 K the gap is too wide for the sums to give them.", "A null Seebeck coefficient at one doping is where the Fermi level would lie over 0.5 eV beyond the gap, which wasn't calculated.", "The remaining notes are on the crystal's structure and ground state.", "Another structure of this formula, one from the Materials Project in space group C2/c, lies 8 meV per atom below the crystal."]}, "run_times": {"this_property": ["r²SCAN+SOC single point with band energies, 5 runs (10 atoms, 160 k-points): from 10 s (bands at 8 k-points) to 20 s (bands at 107 k-points) on 16 vCPUs (AMD EPYC), summing to 71 s.", "Gaussian-process model of a hybrid's correction to the bands, 3 runs: 1 to 2 s each on 4 vCPUs (AMD EPYC), summing to 5 s.", "HSE06+SOC single point with band energies, 2 runs (10 atoms, 24 k-points, light settings): 53 s (bands at 14 k-points) and 65 s (bands at 18 k-points) on 16 vCPUs (AMD EPYC).", "BoltzTraP2, band interpolation and Boltzmann transport (10 atoms, 8 bands, 179 irreducible k-points): 7 s on 4 vCPUs (AMD EPYC).", "BoltzTraP2, band interpolation and search for valleys (10 atoms, 8 bands, 179 irreducible k-points): 5 s on 4 vCPUs (AMD EPYC).", "Together these used 52 vCPU-minutes."]}}